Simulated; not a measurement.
{"series": "Responses to fields and strains: ZrO2 with 2n Gd on cation sites, n Ge on cation sites and n anion vacancies, in a cell of 32 formula units, stress-free", "what_changes": "the number n", "about": "These values are gathered from the members' own records, and the series may have further members that aren't given here. A pair of members is compared in the methods that have both. The methods disagree on it if two put it in opposite orders, each by more than any stated margin, and it's otherwise too close to tell if one is within that margin. Signs are counted likewise. A percentage is null where the mean size is within the margin. Agreement between methods doesn't show that they're right.", "quantities": [{"quantity": "the polar phase's mean static permittivity", "methods_and_checks": ["DFT, for one domain at 0 K, from structures that the learned potential PET-MAD proposed. Each functional has its own relaxations. Against measurements, the static permittivity of stress-free cells in r²SCAN+rVV10 had errors of −31 to +145% (8 values) in HfO2 and its alloys and −11 to +27% (6 values) in ZrO2 and its alloys."], "members": [{"member": "n = 0 (Zr32O64)", "r²SCAN+rVV10": 25.0, "r²SCAN": 25.8, "PBEsol": 26.4, "LDA": 24.5, "HSE06": 24.8}, {"member": "n = 1 (Zr29Gd2GeO63)", "r²SCAN+rVV10": 27.3, "r²SCAN": 28.0, "PBEsol": 28.8, "LDA": 28.0, "HSE06": 26.9}, {"member": "n = 2 (Zr26Gd4Ge2O62)", "note": "In every method the polar cell lies 28 to 31% of the way from the pure phase to the tetragonal phase, so its piezoelectric constants can be far from an undistorted one's.", "r²SCAN+rVV10": 31.5, "r²SCAN": 33.1, "PBEsol": 34.2, "LDA": 29.6, "HSE06": 31.1}], "agreement": {"margin": 0.3, "all methods": {"on_each_member's_sign": {"agree": 3, "disagree": 0}, "on_each_pair's_order": {"agree": 3, "disagree": 0}}, "r²SCAN against r²SCAN+rVV10": {"on_each_member's_sign": {"agree": 3, "disagree": 0}, "on_each_pair's_order": {"agree": 3, "disagree": 0}, "mean_difference": 1.03, "mean_absolute_difference_as_percent_of_the_mean_size": 3.7, "mean_absolute_difference_in_changes_between_members_as_percent_of_their_mean_size": 13.8}, "PBEsol against r²SCAN+rVV10": {"on_each_member's_sign": {"agree": 3, "disagree": 0}, "on_each_pair's_order": {"agree": 3, "disagree": 0}, "mean_difference": 1.87, "mean_absolute_difference_as_percent_of_the_mean_size": 6.7, "mean_absolute_difference_in_changes_between_members_as_percent_of_their_mean_size": 20.0}, "LDA against r²SCAN+rVV10": {"on_each_member's_sign": {"agree": 3, "disagree": 0}, "on_each_pair's_order": {"agree": 3, "disagree": 0}, "mean_difference": -0.567, "mean_absolute_difference_as_percent_of_the_mean_size": 3.7, "mean_absolute_difference_in_changes_between_members_as_percent_of_their_mean_size": 40.0}, "HSE06 against r²SCAN+rVV10": {"on_each_member's_sign": {"agree": 3, "disagree": 0}, "on_each_pair's_order": {"agree": 3, "disagree": 0}, "mean_difference": -0.333, "mean_absolute_difference_as_percent_of_the_mean_size": 1.2, "mean_absolute_difference_in_changes_between_members_as_percent_of_their_mean_size": 3.1}}}, {"quantity": "the polar phase's e33, in C/m²", "methods_and_checks": ["DFT, for one domain at 0 K, from structures that the learned potential PET-MAD proposed. Each functional has its own relaxations. Signs are for an axis along the polarisation, as counted from the fluorite structure. This quantity wasn't checked against measurements in HfO2 or ZrO2."], "members": [{"member": "n = 0 (Zr32O64)", "r²SCAN+rVV10": -1.66, "r²SCAN": -1.48, "PBEsol": -1.56, "LDA": -1.78, "HSE06": -1.41}, {"member": "n = 1 (Zr29Gd2GeO63)", "r²SCAN+rVV10": -1.19, "r²SCAN": -0.91, "PBEsol": -1.16, "LDA": -1.7, "HSE06": -0.76}, {"member": "n = 2 (Zr26Gd4Ge2O62)", "note": "In every method the polar cell lies 28 to 31% of the way from the pure phase to the tetragonal phase, so its piezoelectric constants can be far from an undistorted one's.", "r²SCAN": -0.5, "PBEsol": -0.74, "LDA": -1.11, "HSE06": -0.57}]}, {"quantity": "the polar phase's d33 with its plane clamped, in pm/V", "methods_and_checks": ["DFT, for one domain at 0 K, from structures that the learned potential PET-MAD proposed. Each functional has its own relaxations. Signs are for an axis along the polarisation, as counted from the fluorite structure. This quantity wasn't checked against measurements in HfO2 or ZrO2."], "members": [{"member": "n = 0 (Zr32O64)", "r²SCAN+rVV10": -4.43, "r²SCAN": -3.9, "PBEsol": -4.29, "LDA": -4.76, "HSE06": -3.56}, {"member": "n = 1 (Zr29Gd2GeO63)", "r²SCAN+rVV10": -3.08, "r²SCAN": -2.3, "PBEsol": -3.17, "LDA": -4.75, "HSE06": -1.84}, {"member": "n = 2 (Zr26Gd4Ge2O62)", "note": "In every method the polar cell lies 28 to 31% of the way from the pure phase to the tetragonal phase, so its piezoelectric constants can be far from an undistorted one's.", "r²SCAN": -1.56, "PBEsol": -2.53, "LDA": -3.24, "HSE06": -1.78}]}, {"quantity": "the tetragonal phase's mean static permittivity", "methods_and_checks": ["DFT, for one domain at 0 K, from structures that the learned potential PET-MAD proposed. Each functional has its own relaxations. Against measurements, the static permittivity of stress-free cells in r²SCAN+rVV10 had errors of −31 to +145% (8 values) in HfO2 and its alloys and −11 to +27% (6 values) in ZrO2 and its alloys."], "members": [{"member": "n = 0 (Zr32O64)", "r²SCAN+rVV10": 48.7, "r²SCAN": 56.8, "PBEsol": 51.5, "LDA": 40.2, "HSE06": 52.3}, {"member": "n = 1 (Zr29Gd2GeO63)", "r²SCAN+rVV10": 34.6, "r²SCAN": 37.4, "PBEsol": 37.0, "LDA": 32.9, "HSE06": 36.0}, {"member": "n = 2 (Zr26Gd4Ge2O62)", "note": "In r²SCAN+rVV10, r²SCAN, PBEsol and HSE06 the tetragonal cell has distorted with the cell's own period, and only 72 to 77% of the Hf and Zr that could have eight bonds keep them. That can halve its permittivity.", "r²SCAN+rVV10": 30.9, "r²SCAN": 32.7, "PBEsol": 33.0, "LDA": 30.2, "HSE06": 32.2}], "agreement": {"margin": 0.4, "all methods": {"on_each_member's_sign": {"agree": 3, "disagree": 0}, "on_each_pair's_order": {"agree": 3, "disagree": 0}}, "r²SCAN against r²SCAN+rVV10": {"on_each_member's_sign": {"agree": 3, "disagree": 0}, "on_each_pair's_order": {"agree": 3, "disagree": 0}, "mean_difference": 4.23, "mean_absolute_difference_as_percent_of_the_mean_size": 11.1, "mean_absolute_difference_in_changes_between_members_as_percent_of_their_mean_size": 35.4}, "PBEsol against r²SCAN+rVV10": {"on_each_member's_sign": {"agree": 3, "disagree": 0}, "on_each_pair's_order": {"agree": 3, "disagree": 0}, "mean_difference": 2.43, "mean_absolute_difference_as_percent_of_the_mean_size": 6.4, "mean_absolute_difference_in_changes_between_members_as_percent_of_their_mean_size": 3.9}, "LDA against r²SCAN+rVV10": {"on_each_member's_sign": {"agree": 3, "disagree": 0}, "on_each_pair's_order": {"agree": 3, "disagree": 0}, "mean_difference": -3.63, "mean_absolute_difference_as_percent_of_the_mean_size": 9.5, "mean_absolute_difference_in_changes_between_members_as_percent_of_their_mean_size": 43.8}, "HSE06 against r²SCAN+rVV10": {"on_each_member's_sign": {"agree": 3, "disagree": 0}, "on_each_pair's_order": {"agree": 3, "disagree": 0}, "mean_difference": 2.1, "mean_absolute_difference_as_percent_of_the_mean_size": 5.5, "mean_absolute_difference_in_changes_between_members_as_percent_of_their_mean_size": 12.9}}}, {"quantity": "the monoclinic phase's mean static permittivity", "methods_and_checks": ["DFT, for one domain at 0 K, from structures that the learned potential PET-MAD proposed. Each functional has its own relaxations. Against measurements, the static permittivity of stress-free cells in r²SCAN+rVV10 had errors of −31 to +145% (8 values) in HfO2 and its alloys and −11 to +27% (6 values) in ZrO2 and its alloys."], "members": [{"member": "n = 0 (Zr32O64)", "r²SCAN+rVV10": 19.8, "r²SCAN": 20.1, "PBEsol": 20.6, "LDA": 19.5, "HSE06": 19.2}, {"member": "n = 1 (Zr29Gd2GeO63)", "r²SCAN+rVV10": 19.5, "r²SCAN": 20.0, "PBEsol": 20.4, "LDA": 19.2, "HSE06": 19.4}, {"member": "n = 2 (Zr26Gd4Ge2O62)", "r²SCAN+rVV10": 19.3, "r²SCAN": 19.6, "PBEsol": 19.9, "LDA": 18.7, "HSE06": 19.1}], "agreement": {"margin": 0.2, "all methods": {"on_each_member's_sign": {"agree": 3, "disagree": 0}, "on_each_pair's_order": {"agree": 0, "disagree": 0, "too_close_to_tell": 3}}, "r²SCAN against r²SCAN+rVV10": {"on_each_member's_sign": {"agree": 3, "disagree": 0}, "on_each_pair's_order": {"agree": 1, "disagree": 0, "too_close_to_tell": 2}, "mean_difference": 0.367, "mean_absolute_difference_as_percent_of_the_mean_size": 1.9, "mean_absolute_difference_in_changes_between_members_as_percent_of_their_mean_size": 40.0}, "PBEsol against r²SCAN+rVV10": {"on_each_member's_sign": {"agree": 3, "disagree": 0}, "on_each_pair's_order": {"agree": 1, "disagree": 0, "too_close_to_tell": 2}, "mean_difference": 0.767, "mean_absolute_difference_as_percent_of_the_mean_size": 3.9, "mean_absolute_difference_in_changes_between_members_as_percent_of_their_mean_size": 60.0}, "LDA against r²SCAN+rVV10": {"on_each_member's_sign": {"agree": 3, "disagree": 0}, "on_each_pair's_order": {"agree": 2, "disagree": 0, "too_close_to_tell": 1}, "mean_difference": -0.4, "mean_absolute_difference_as_percent_of_the_mean_size": 2.0, "mean_absolute_difference_in_changes_between_members_as_percent_of_their_mean_size": 60.0}, "HSE06 against r²SCAN+rVV10": {"on_each_member's_sign": {"agree": 3, "disagree": 0}, "on_each_pair's_order": {"agree": 0, "disagree": 0, "too_close_to_tell": 3}, "mean_difference": -0.3, "mean_absolute_difference_as_percent_of_the_mean_size": 1.5, "mean_absolute_difference_in_changes_between_members_as_percent_of_their_mean_size": 100.0}}}]}